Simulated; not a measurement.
{"formula": "CaMg8Ni4", "space_group": "I4/mmm", "property": "plasma frequency and Fermi velocity", "method": {"name": "r²SCAN", "program": "The DFT code and BoltzTraP2 26.3.1", "known_error": "In our tests on 28 metals, its plasma frequencies missed the measured ones by 13% in the median and were mostly too high, most of all in the magnets Fe and FeSn, at 1.7 and 2.6 times the measured."}, "notes": ["BoltzTraP2 interpolated the bands from 1503 irreducible k-points. The sums over the Fermi surface are at 300 K, without spin–orbit coupling. The plasma frequency is Drude's, unscreened. All electrons are taken to have one mean free path λ, which isn't calculated. Correlations that make electrons heavier are left out."], "values": {"plasma_frequency_eV": 4.52, "rms_fermi_velocity_1e5_m_per_s": 5.42, "resistivity_times_mean_free_path_1e-16_ohm_m2": 13.6, "lowest_plasma_frequency_eV": 3.69, "highest_plasma_frequency_eV": 4.88, "resistivity_times_mean_free_path_along_best_axis_1e-16_ohm_m2": 11.8, "resistivity_times_mean_free_path_along_worst_axis_1e-16_ohm_m2": 19.3}, "structure": {"cell": {"a": 9.221, "c": 5.389}, "sites": [["Ca", "2a", 0, 0, 0], ["Mg", "8i", 0.3347, 0, 0], ["Mg", "8j", 0.2766, 0.5, 0], ["Ni", "8f", 0.25, 0.25, 0.25]], "relaxed_in": "r²SCAN", "starting_structure": "a calculated one from the Alexandria database"}, "ground_state": {"method": "r²SCAN", "program": "dft", "energy_above_hull_meV_per_atom": 57, "magnetic_order": "none"}, "notes_on_the_results": {"notes": ["The plasma frequency is 4.88 eV in the ab plane and 3.69 along c, with a root mean square of 4.52. On their own k-mesh, these sums have 0.47 states per eV and atom at the Fermi level.", "The resistivity times λ is 11.8 × 10⁻¹⁶ Ω m² in the ab plane and 19.3 along c, with a harmonic mean of 13.6."]}, "run_times": {"this_property": ["r²SCAN single point with band energies (13 atoms, 180 k-points, bands at 42 k-points): 11 s on 4 vCPUs (AMD EPYC).", "r²SCAN single point with band energies, 9 runs (13 atoms, 180 k-points): from 16 s (bands at 751 k-points) to 50 s (bands at 574 k-points) on 16 vCPUs, summing to 4.4 min.", "BoltzTraP2, band interpolation and Boltzmann transport, 5 runs (13 atoms, 7 bands): from 5 s (42 irreducible k-points) to 21 s (1,503 irreducible k-points) on 4 vCPUs (Intel Xeon), summing to 44 s.", "Together these used 74 vCPU-minutes."]}}